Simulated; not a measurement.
{"formula": "Cs2Cu3SnF12", "space_group": "R-3m", "property": "electric field gradients and quadrupole couplings", "method": {"name": "r²SCAN+U (U = 3 eV on Cu)", "program": "dft", "known_error": "In our tests on 74 crystals, none a known magnet or with a U, 83 quadrupole couplings lay typically 10% from the measured ones, but small ones can be far off, and in four salts with nearly degenerate d orbitals Fe's Mössbauer splittings were mostly 1.6 to 3 times too large."}, "notes": ["The gradients are for atoms at rest. Vzz is the tensor's principal value of largest size. A coupling is the size of eQVzz/h, for the isotope's tabulated quadrupole moment Q (Stone, IAEA, INDC(NDS)-0833, 2021). A site's number counts its element's sites in the structure's order.", "Spin–orbit coupling is left out, which can move the gradients at and beside Sn. In our tests it moved some heavy elements' by next to nothing, and Bi's in Bi₂Se₃ by over half.", "The remaining notes are on the crystal's structure and ground state.", "A non-collinear magnetic order, of which none was calculated, may be lower.", "In our tests on five chlorides and bromides, the gap in r²SCAN with a U was up to 1.5 eV too narrow. We have tested no fluoride, whose gap may be several eV too narrow.", "r²SCAN+U can choose the wrong magnetic order, or give one to a crystal that really has none."], "caution": "The crystal's structure or ground state is in some doubt; see the notes after the results.", "structure": {"cell": {"a": 7.13, "c": 20.276}, "sites": [["Cs", "6c", 0, 0, 0.394], ["Cu", "9d", 0.5, 0, 0.5], ["Sn", "3a", 0, 0, 0], ["F", "18h", 0.1301, 0.8699, 0.1828], ["F", "18h", 0.133, 0.867, 0.9459]], "relaxed_in": "r²SCAN+U (U = 3 eV on Cu)", "starting_structure": "a calculated one from the Materials Project"}, "values": {"sites": {"Cs": {"Vzz_1e21_V_per_m2": -0.32, "asymmetry": 0.47, "isotope": "133Cs", "quadrupole_coupling_size_MHz": 0.026, "highest_NQR_line_MHz": 0.006}, "Cu": {"Vzz_1e21_V_per_m2": -22.0, "asymmetry": 0.04, "Vzz_axis": "at 89° to its shortest bond (to F)", "isotope": "63Cu", "quadrupole_coupling_size_MHz": 117, "highest_NQR_line_MHz": 58.7}, "Sn": {"Vzz_1e21_V_per_m2": 2.27, "asymmetry": 0.02}, "F1": {"Vzz_1e21_V_per_m2": 12.0, "asymmetry": 0.36}, "F2": {"Vzz_1e21_V_per_m2": 10.7, "asymmetry": 0.15}}}, "ground_state": {"method": "r²SCAN+U", "program": "dft", "energy_above_hull_meV_per_atom": 0, "magnetic_order": "antiferromagnetic"}, "notes_on_the_results": {"notes": ["Among the atoms of Cu, Vzz lies along 3 different directions.", "By Löwdin's projections, Cu's d orbitals hold 9.15 electrons, and dxy + dx²−y² − (dxz + dyz)/2 − dz² is −0.78, with z along the axis of Vzz. These counts move charge from anions to cations, so they compare only between sites with like neighbours, and to about 0.03 electron. A positive imbalance makes Vzz more positive, but uneven p orbitals, which aren't counted, often outweigh it.", "The gradients are those of the magnetic state, whose order, uneven filling of the orbitals or slight distortion can give a site a gradient or an asymmetry that the structure's symmetry forbids. Where it makes a site's atoms differ, the largest is given. Vzz runs from +11.1 to +12.0 at F1. An NQR line leaves out the hyperfine field of that order, which would split it.", "The remaining notes are on the crystal's structure and ground state.", "In its magnetic order, a distortion shifts atoms by up to 0.02 Å, which is averaged out in the structure that is given.", "The electrons with a U may settle in several states, and this is the lowest that a search found in this cell."]}, "run_times": {"this_property": ["r²SCAN+U single point with electric field gradients (36 atoms, 100 k-points, spin-polarised): 1.8 min on 16 vCPUs (AMD EPYC).", "r²SCAN+U single point (36 atoms, 100 k-points, spin-polarised): 2.3 min on 16 vCPUs (AMD EPYC).", "Together these used 66 vCPU-minutes."]}}